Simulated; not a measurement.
{"formula": "Ta3C2As", "space_group": "P6_3/mmc", "property": "plasma frequency and Fermi velocity", "method": {"name": "r²SCAN", "program": "The DFT code and BoltzTraP2 26.3.1", "known_error": "In our tests on 28 metals, its plasma frequencies missed the measured ones by 13% in the median and were mostly too high, most of all in the magnets Fe and FeSn, at 1.7 and 2.6 times the measured."}, "notes": ["BoltzTraP2 interpolated the bands from 770 irreducible k-points. The sums over the Fermi surface are at 300 K, without spin–orbit coupling. The plasma frequency is Drude's, unscreened. All electrons are taken to have one mean free path λ, which isn't calculated. Correlations that make electrons heavier are left out."], "values": {"plasma_frequency_eV": 4.39, "rms_fermi_velocity_1e5_m_per_s": 4.55, "resistivity_times_mean_free_path_1e-16_ohm_m2": 12.9, "lowest_plasma_frequency_eV": 3.83, "highest_plasma_frequency_eV": 5.34, "resistivity_times_mean_free_path_along_best_axis_1e-16_ohm_m2": 9.32, "resistivity_times_mean_free_path_along_worst_axis_1e-16_ohm_m2": 15.9}, "structure": {"cell": {"a": 3.217, "c": 17.449}, "sites": [["Ta", "2a", 0, 0, 0], ["Ta", "4f", "1/3", "2/3", 0.1418], ["C", "4f", "1/3", "2/3", 0.5732], ["As", "2b", 0, 0, 0.25]], "relaxed_in": "r²SCAN", "starting_structure": "a calculated one from the Open Quantum Materials Database"}, "ground_state": {"method": "r²SCAN", "program": "dft", "energy_above_hull_meV_per_atom": 71, "magnetic_order": "none"}, "notes_on_the_results": {"notes": ["The plasma frequency is 3.83 eV in the ab plane and 5.34 along c, with a root mean square of 4.39. On their own k-mesh, these sums have 0.46 states per eV and atom at the Fermi level.", "The resistivity times λ is 15.9 × 10⁻¹⁶ Ω m² in the ab plane and 9.32 along c, with a harmonic mean of 12.9."]}, "run_times": {"this_property": ["r²SCAN single point with band energies (12 atoms, 432 k-points, bands at 48 k-points): 15 s on 4 vCPUs (AMD EPYC).", "r²SCAN single point with band energies, 6 runs (12 atoms, 432 k-points): from 10 s (bands at 132 k-points) to 16 s (bands at 320 k-points) on 16 vCPUs (AMD EPYC), summing to 81 s.", "BoltzTraP2, band interpolation and Boltzmann transport, 4 runs (12 atoms, 6 bands): from 6 s (48 irreducible k-points) to 10 s (770 irreducible k-points) on 4 vCPUs (AMD EPYC), summing to 31 s.", "Together these used 25 vCPU-minutes."]}}